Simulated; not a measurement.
{"formula": "LaPt2Sb2", "space_group": "P4/nmm", "property": "Bader charges", "method": {"name": "r²SCAN, with Bader's analysis of the density", "program": "our DFT code", "known_error": "In our tests on over 100 crystals, our DFT code's and VASP's mean charges of an element differed by 0.01 e in the median, and by about 0.3 e at most, in perchlorates, where our DFT code's match a calculation with all the electrons."}, "notes": ["Sites are numbered by element in the order of the structure's list, and are given only where an element's atoms differ by 0.05 e or more.", "A Bader charge is not an oxidation state: in a salt it's usually smaller, and in an alloy it also counts how the atoms share the space.", "Our own script averages the atoms' charges, and gives any maximum of the density on a bond between two like atoms of a non-metal or metalloid to those atoms.", "Electrons between the atoms, as in an electride, count as an atom's unless the density has a maximum there.", "The values leave out spin–orbit coupling."], "caution": "The crystal's structure or ground state is in some doubt; see the notes after the results.", "values": {"mean_charges_e": {"La": 1.65, "Pt": -1.13, "Sb": 0.3}, "charges_of_unlike_sites_e": {"Pt1": -1.03, "Pt2": -1.23}, "mean_basin_volumes_Å3": {"La": 23.0, "Pt": 24.3, "Sb": 21.8}}, "structure": {"origin_choice": 2, "cell": {"a": 4.72, "c": 10.341}, "sites": [["La", "2c", 0.25, 0.25, 0.2374], ["Pt", "2a", 0.75, 0.25, 0], ["Pt", "2c", 0.25, 0.25, 0.6221], ["Sb", "2b", 0.75, 0.25, 0.5], ["Sb", "2c", 0.25, 0.25, 0.8739]], "relaxed_in": "r²SCAN", "starting_structure": "a calculated one from the Alexandria database"}, "ground_state": {"method": "r²SCAN", "program": "our DFT code", "energy_above_hull_meV_per_atom": 23, "magnetic_order": "none"}, "notes_on_the_results": {"notes": ["The remaining notes are on the crystal's structure and ground state.", "Another structure of this formula, one built by analogy with a form of LaPt₂Ge₂, in space group P2_1/m, lies 15 meV per atom below the crystal."]}, "run_times": {"this_property": ["Our DFT code, r²SCAN single point with Bader charges (10 atoms, 384 k-points): 36 s on 4 vCPUs (AMD EPYC)."]}}